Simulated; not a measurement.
{"formula": "CsYbF3", "space_group": "Pm-3m", "property": "relaxed structure and formation energy", "method": {"name": "r²SCAN", "program": "our DFT code", "known_error": "On oxides and halides in our tests, it missed measured formation enthalpies by 0.07 eV per atom and volumes by 1% on average."}, "notes": ["A learned potential took the relaxation's first steps, and DFT finished it. No distortion of lower symmetry was looked for, except any that an order of spins or orbitals brings, so the crystal may be unstable against one.", "The values with spin–orbit coupling rest on a further run, with no atom moved. All the others leave it out. In our tests on six compounds, our DFT code and VASP differed by 0.01 eV per atom on average in the coupling's effect on the formation energy.", "The hull is built from a list of measured and predicted phases of these elements, in the same method. Most of those were relaxed by a learned potential and then loosely by DFT, which in a few left the potential's cell as it was.", "The formation energy is relative to bcc Cs, fcc Yb and F₂ molecules.", "Our list of phases has no other structure of this formula, so none was compared.", "r²SCAN binds trivalent Yb too weakly, by about 0.6 eV for each Yb atom beyond its usual error, and divalent YbCl₂ by 0.4, in our tests against measurement."], "caution": "Some of these results are doubtful; see the notes after them.", "structure": {"cell": {"a": 4.591}, "sites": [["Cs", "1a", 0, 0, 0], ["Yb", "1b", 0.5, 0.5, 0.5], ["F", "3c", 0, 0.5, 0.5]], "relaxed_in": "r²SCAN", "before_relaxation": {"source": "a calculated one from the Materials Project", "space_group": "Pm-3m", "cell": {"a": 4.509}, "sites": [["Cs", "1a", 0, 0, 0], ["Yb", "1b", 0.5, 0.5, 0.5], ["F", "3c", 0, 0.5, 0.5]]}}, "values": {"formation_energy_eV_per_atom": -3.593, "energy_above_hull_meV_per_atom": 4, "cohesive_energy_eV_per_atom": 4.66, "band_gap_eV": 0.0, "states_at_fermi_level_per_eV_per_atom": null, "unenhanced_sommerfeld_coefficient_mJ_per_K2_per_mol_of_atoms": null, "density_g_per_cm3": 6.23, "volume_Å3_per_atom": 19.35, "magnetic_order": "none", "formation_energy_with_spin_orbit_eV_per_atom": -3.572, "band_gap_with_spin_orbit_eV": 0.0, "states_at_fermi_level_with_spin_orbit_per_eV_per_atom": null, "dimensions_of_bonding": 3, "is_polar": false, "nearest_neighbours_Å": {"Yb–F": 2.3, "Cs–F": 3.25}, "neighbours": {"Cs": "12 F at 3.25 Å [CsF₁₂ cuboctahedron]", "Yb": "6 F at 2.30 Å [YbF₆ octahedron]", "F": "2 Yb at 2.30 Å (180° apart) and 4 Cs at 3.25 Å"}, "shortest_distances_of_other_pairs_Å": {"Cs–Yb": 3.98}, "lowest_mixture_of_other_formulas": [{"formula": "Cs3Yb4F12", "space_group": "Im-3m", "share_of_atoms": 0.95, "formation_energy_eV_per_atom": -3.786, "structure_is_by_analogy": true}, {"formula": "Cs", "share_of_atoms": 0.05}], "energy_above_that_mixture_meV_per_atom": 4}, "notes_on_the_results": {"notes": ["Through its 6 F, Yb shares corners with 6 Yb (Yb–F–Yb 180°). That count leaves out Cs.", "The relaxed crystal is itself among the listed phases, one from the Materials Project, and the Materials Project or the COD lists a sample in its space group.", "No moments survive from a start with parallel spins.", "Any gap is under 0.05 eV, as the valence and conduction bands touch or nearly do. r²SCAN puts ytterbium's filled 4f states too high, which often closes a gap. In that functional the crystal's electrons nearly fill whole bands, so the real one may well be a semiconductor.", "With spin–orbit coupling any gap is at most 0.01 eV.", "No value is given for the states at the Fermi level or the Sommerfeld coefficient, since the states vary too steeply with energy there for an average to describe them."]}, "run_times": {"relaxation_and_ground_state": ["Our DFT code, r²SCAN single point, 4 runs (5 atoms): from 3 s (256 k-points, light settings) to 7 s (5×5×5 k-mesh, spin-polarised) on 4 vCPUs (AMD EPYC), summing to 21 s.", "Our DFT code, r²SCAN relaxation (5 atoms, 500 k-points, 4 steps): 12 s on 4 vCPUs (AMD EPYC).", "Our DFT code, r²SCAN single point with band energies, 3 runs (5 atoms, 500 k-points): from 5 s (bands at 11 k-points) to 13 s (bands at 289 k-points) on 4 vCPUs (AMD EPYC), summing to 26 s.", "Our DFT code, r²SCAN single point with density of states (5 atoms, 256 k-points, 2,048-point k-mesh for the density of states): 5 s on 4 vCPUs (AMD EPYC).", "Our DFT code, r²SCAN+SOC single point with density of states (5 atoms, 256 k-points, 2,048-point k-mesh for the density of states): 13 s on 16 vCPUs (AMD EPYC).", "Our DFT code, r²SCAN+SOC single point with band energies (5 atoms, 256 k-points, bands at 11 k-points): 19 s on 4 vCPUs (AMD EPYC).", "Together these used 9.0 vCPU-minutes."]}}